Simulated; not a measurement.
{"formula": "Cs2LaNp3O12", "space_group": "C2/m", "property": "Bader charges", "method": {"name": "r²SCAN+U (U = 1 eV on Np), with Bader's analysis of the density", "program": "our DFT code", "known_error": "In our tests on over 100 crystals, our DFT code's and VASP's mean charges of an element differed by 0.01 e in the median, and by about 0.3 e at most, in perchlorates, where our DFT code's match a calculation with all the electrons."}, "notes": ["Sites are numbered by element in the order of the structure's list, and are given only where an element's atoms differ by 0.05 e or more.", "A Bader charge is not an oxidation state: in a salt it's usually smaller, and in an alloy it also counts how the atoms share the space.", "Our own script averages the atoms' charges, and gives any maximum of the density on a bond between two like atoms of a non-metal or metalloid to those atoms.", "The values leave out spin–orbit coupling.", "The remaining notes are on the crystal's structure and ground state.", "The ground state's moments on neptunium are the spins alone, without the orbital moments that spin–orbit coupling brings. The real moments on neptunium, and their order, may be quite different, or they may vanish.", "With spin–orbit coupling a gap in r²SCAN+U is usually too narrow, so it needn't be nearer the real one than the gap without.", "r²SCAN+U can choose the wrong magnetic order, or give one to a crystal that really has none.", "With a U, an order of the f orbitals can distort a crystal far more than it really does."], "values": {"mean_charges_e": {"Cs": 0.93, "La": 2.25, "Np": 2.9, "O": -1.07}, "charges_of_unlike_sites_e": {"Np1": 2.97, "Np2": 2.86, "O1": -1.02, "O2": -1.1, "O3": -1.07, "O4": -1.07}, "mean_basin_volumes_Å3": {"Cs": 40.8, "La": 19.2, "Np": 13.8, "O": 17.0}}, "structure": {"cell": {"a": 13.222, "b": 8.04, "c": 7.763, "beta": 122.06}, "sites": [["Cs", "4i", 0.3864, 0, 0.6219], ["La", "2a", 0, 0, 0], ["Np", "2c", 0, 0, 0.5], ["Np", "4e", 0.25, 0.25, 0], ["O", "4i", 0.0875, 0, 0.3669], ["O", "4i", 0.301, 0, 0.0789], ["O", "8j", 0.1078, 0.183, 0.6954], ["O", "8j", 0.1396, 0.2265, 0.0873]], "relaxed_in": "r²SCAN+U (U = 1 eV on Np)", "starting_structure": "a calculated one from the Alexandria database"}, "ground_state": {"method": "r²SCAN+U", "program": "our DFT code", "energy_above_hull_meV_per_atom": 22, "magnetic_order": "antiferromagnetic"}, "notes_on_the_results": {"notes": ["The remaining notes are on the crystal's structure and ground state.", "The crystal's relaxation began in space group R-3m with 18 atoms in the primitive cell, and didn't keep that symmetry."]}, "run_times": {"this_property": ["Our DFT code, r²SCAN+U single point with Bader charges (18 atoms, 5×5×5 k-mesh, spin-polarised): 2.1 min on 16 vCPUs (Intel Xeon)."]}}